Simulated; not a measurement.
{"material": "amorphous SiO₂/largely crystalline HfO₂ with an oxide layer of Sm, at 3.6×10¹⁴ cations/cm²", "family": "thinner and thicker dipole layers between amorphous silica and largely crystalline hafnia", "design": {"dopant": "Sm", "codopant": null, "share": 50, "cations": 4}, "added_cations_1e14_per_cm2": {"Sm": 3.63}, "method": "Learned potentials made this structure. NEP89 quenched the two films, and PET-MAD relaxed them, and then, with every mass set to 25 u, melted the middle of the stack at 5000 K, held it at 3200 K for 4.5 ps, cooled it to 1400 K in 9 ps and then to 100 K, and relaxed it. r²SCAN in our DFT code at 500 eV (PAW, Γ point, dipole correction) then relaxed it for up to 12 steps, towards 0.12 eV/Å. Atoms tagged 0 stayed where the potentials put them, and those tagged 2 moved as one body. The undoped stacks' and crystalline oxides' values were calculated beforehand in our DFT code, with the same PAW files. A threshold shift is the vacuum step of a blank, which is the same stack with a layer of HfO₂, less this stack's. The learned potential is poor for open 4f shells, so it melted Y in place of Sm, and only the DFT relaxation tells the two apart. There Sm is trivalent, with its 4f electrons held in the core, so their levels are left out of the gap. The blank's layer has as many cations as this one. What HSE06 adds to the blank is taken from a blank with eight. No cell was tested for whether bonds still join the silica to the hafnia.", "check_against_measurements": "At this dose the method failed its check. With La, Al and Y, mean shifts from the blank were 0.165 V off, where predicting no shift gives 0.166, though the three came out in the measured order. From the stack with no layer, which wasn't the check's zero, they were 0.05 V off. The measured values were interpolated or scaled from other doses, and the other elements and quantities are unchecked at this one. No measured shift was compared for Sm.", "limits": "There is no silicon channel, gate metal or fixed charge, and the layer was put at the interface by hand. The potentials have no explicit long-range electrostatics. PET-MAD's energies favour large dipoles more than r²SCAN's do, so it probably exaggerates differences between layers. The slab's free faces can set its gap. The melt's height is fixed by an assumed volume for each oxide, which the added thickness mostly repeats.", "note": "This is one small glass. Its step scatters from glass to glass by 0.6 to 1.2 V, depending on the layer, so only the mean of many is a prediction. A state's shares are as our DFT code divides it among the atoms, and another division would give other shares.", "caution": "Some of these results are doubtful; see the notes after them.", "zero_of_the_shifts": "The blank only adds HfO₂ to HfO₂, which should shift nothing, yet its vacuum step lies 0.21 ± 0.05 V from that of the stack with no layer, for an unknown cause. So the zero of these shifts is unsure by about that much, and those from the blank were mostly more negative than the measured ones.", "threshold_shift_of_all_cells_V": {"mean": -0.344, "standard_error": 0.074, "cells": 128, "mean_from_the_stack_with_no_layer": -0.13}, "r2SCAN": {"vacuum_step_hafnia_less_silica_eV": -0.466, "slab_gap_eV": 4.311, "highest_filled_state_shares": {"O": 0.95, "Si": 0.0, "Hf": 0.04, "Sm": 0.02}, "lowest_empty_state_shares": {"O": 0.69, "Si": 0.17, "Hf": 0.09, "Sm": 0.05}, "threshold_shift_V": -1.202, "largest_force_left_eV_per_angstrom": 0.221, "dopants": {"Sm": {"effective_coordination_number": 5.54, "oxygen_bond_angstrom": 2.329, "share_of_its_oxygens_on_Si": 0.3, "share_of_its_oxygens_on_Hf": 0.9}}, "Si_O_Si_bridges": 44, "oxygens_on_one_Si": 8, "O_O_bonds": 0}, "structure_from_the_learned_potentials": {"cell_angstrom": [10.5, 10.5, 28.0], "elements": "O O O Si O O Si O O Si Si Si O O Si Si O Si O Si O Si Si Si O O Si O Si O O O Si Si O O Si O O Si O O Si O O O O O O O O O O Si O Si Si O O Si O O O O O O O O Si O O O O O O O Hf Hf Hf Hf Hf Hf O Hf O Hf O O O O Hf O Hf O O O Hf O O Hf O O O O O O Hf Hf O O O O Hf Hf O O O O O O O O O O Hf O O O O O Hf Hf Hf Hf O Hf O Hf O O O O O Hf Sm O Sm O O O Sm O Sm O", "tags": "1001000010000011101111011111001000101000010000101111001100011000011101012112222121111112122211222211221111112121212121112122212122112222121212211111111111", "positions_angstrom": [[1.289, 10.345, 13.043], [1.394, 6.51, 7.482], [8.62, 4.161, 5.225], [0.43, 6.435, 11.11], [8.257, 10.079, 8.765], [5.277, 7.773, 5.697], [3.845, 8.242, 6.265], [9.301, 0.424, 6.663], [5.301, 8.104, 10.306], [4.896, 7.31, 8.975], [1.675, 0.043, 8.851], [8.517, 4.153, 8.353], [9.757, 8.275, 7.396], [2.667, 0.768, 7.814], [8.354, 10.172, 10.437], [6.921, 2.464, 11.179], [5.528, 2.327, 12.063], [6.628, 7.547, 6.551], [4.155, 5.948, 9.548], [2.41, 10.473, 11.965], [3.999, 1.987, 9.873], [6.386, 7.879, 11.515], [4.367, 3.67, 6.268], [3.908, 7.943, 12.922], [9.767, 10.152, 11.144], [9.657, 5.551, 11.636], [8.15, 5.215, 11.204], [0.819, 7.247, 12.457], [2.022, 5.938, 6.1], [6.277, 7.185, 8.118], [7.484, 9.003, 11.195], [3.202, 4.806, 6.133], [3.911, 0.792, 6.803], [8.727, 9.536, 7.314], [6.441, 2.748, 9.646], [3.847, 7.892, 7.869], [8.674, 8.649, 15.564], [3.892, 2.138, 5.845], [4.679, 3.568, 7.857], [0.535, 7.675, 8.203], [0.061, 2.708, 6.394], [7.699, 3.747, 11.781], [7.195, 4.681, 5.895], [7.486, 8.92, 6.483], [1.434, 8.998, 8.447], [0.747, 5.16, 5.383], [1.105, 9.987, 17.226], [3.81, 9.864, 6.022], [0.055, 7.202, 9.71], [7.705, 1.07, 11.129], [5.56, 8.02, 12.922], [3.136, 1.551, 12.314], [7.202, 4.192, 7.433], [10.064, 4.243, 6.045], [7.092, 6.397, 11.546], [3.292, 5.563, 10.88], [5.148, 2.332, 8.786], [7.341, 6.294, 5.834], [0.371, 0.977, 8.65], [4.069, 2.532, 11.358], [2.13, 0.098, 10.393], [2.702, 7.331, 5.51], [9.688, 4.899, 7.496], [8.979, 2.593, 8.47], [5.714, 4.137, 5.417], [1.696, 5.495, 10.66], [3.705, 4.079, 11.436], [8.196, 5.032, 9.619], [9.943, 1.676, 7.518], [3.619, 6.628, 12.018], [5.21, 1.019, 7.799], [3.544, 9.364, 12.206], [9.974, 0.894, 22.775], [9.985, 4.554, 19.026], [6.502, 4.134, 18.97], [1.225, 3.287, 20.759], [2.977, 4.704, 21.24], [1.225, 2.041, 22.347], [8.23, 7.286, 22.35], [1.064, 7.208, 14.448], [6.477, 4.705, 21.24], [8.376, 3.243, 18.61], [8.112, 1.643, 17.424], [8.176, 8.351, 18.732], [1.417, 7.121, 16.688], [1.139, 3.185, 18.648], [4.633, 6.89, 17.043], [8.236, 8.535, 20.767], [0.128, 5.474, 14.998], [1.226, 5.814, 20.96], [9.978, 9.95, 21.253], [1.228, 8.536, 20.767], [2.99, 5.805, 17.444], [5.269, 1.503, 17.944], [9.981, 8.582, 22.729], [2.976, 8.584, 22.723], [8.226, 2.039, 22.345], [2.974, 3.337, 22.715], [8.596, 9.524, 17.014], [10.048, 5.782, 17.037], [9.975, 3.335, 22.72], [4.725, 0.566, 20.956], [9.952, 9.689, 19.192], [1.27, 4.553, 17.082], [6.564, 9.612, 19.084], [3.021, 7.732, 14.258], [4.779, 8.336, 18.558], [9.918, 0.619, 17.688], [4.728, 5.818, 20.952], [9.96, 7.244, 18.441], [6.474, 3.335, 22.711], [2.897, 7.196, 18.862], [2.974, 9.952, 21.249], [0.799, 3.24, 15.148], [2.981, 6.141, 22.768], [4.992, 1.392, 15.296], [8.228, 0.562, 20.961], [10.013, 1.938, 19.199], [2.762, 2.058, 18.463], [2.894, 4.53, 19.122], [2.976, 0.896, 22.771], [6.644, 7.08, 18.666], [1.224, 0.564, 20.962], [4.723, 3.292, 20.756], [6.476, 9.953, 21.248], [4.842, 9.486, 16.958], [6.478, 6.142, 22.767], [3.04, 9.665, 19.046], [8.232, 3.287, 20.759], [8.229, 5.815, 20.956], [4.567, 3.117, 18.639], [3.604, 2.258, 14.296], [4.724, 2.042, 22.341], [4.729, 7.288, 22.346], [9.977, 6.14, 22.772], [9.978, 4.702, 21.244], [2.582, 3.92, 14.417], [1.228, 7.287, 22.351], [7.862, 9.703, 14.652], [6.479, 8.584, 22.72], [0.301, 2.29, 16.896], [4.727, 8.54, 20.764], [6.474, 0.895, 22.769], [1.266, 8.46, 18.549], [3.207, 0.434, 17.095], [10.151, 8.613, 14.833], [6.48, 0.371, 16.536], [8.312, 7.163, 16.169], [10.148, 2.174, 14.033], [8.413, 4.558, 17.015], [6.407, 5.616, 17.128], [2.199, 1.531, 15.322], [9.73, 0.155, 13.273], [4.512, 4.333, 17.038]]}, "structure_after_r2SCAN": {"cell_angstrom": [10.5, 10.5, 28.0], "elements": "O O O Si O O Si O O Si Si Si O O Si Si O Si O Si O Si Si Si O O Si O Si O O O Si Si O O Si O O Si O O Si O O O O O O O O O O Si O Si Si O O Si O O O O O O O O Si O O O O O O O Hf Hf Hf Hf Hf Hf O Hf O Hf O O O O Hf O Hf O O O Hf O O Hf O O O O O O Hf Hf O O O O Hf Hf O O O O O O O O O O Hf O O O O O Hf Hf Hf Hf O Hf O Hf O O O O O Hf Sm O Sm O O O Sm O Sm O", "tags": "1001000010000011101111011111001000101000010000101111001100011000011101012112222121111112122211222211221111112121212121112122212122112222121212211111111111", "positions_angstrom": [[1.383, 10.311, 13.061], [1.394, 6.51, 7.482], [8.62, 4.161, 5.225], [0.446, 6.551, 11.118], [8.257, 10.079, 8.765], [5.277, 7.773, 5.697], [3.845, 8.242, 6.265], [9.301, 0.424, 6.663], [5.369, 8.13, 10.278], [4.896, 7.31, 8.975], [1.675, 0.043, 8.851], [8.517, 4.153, 8.353], [9.757, 8.275, 7.396], [2.667, 0.768, 7.814], [8.428, 10.202, 10.424], [6.942, 2.475, 11.142], [5.543, 2.317, 11.974], [6.628, 7.547, 6.551], [4.163, 5.961, 9.604], [2.493, 10.566, 11.958], [3.944, 2.079, 9.821], [6.477, 7.907, 11.474], [4.367, 3.67, 6.268], [4.019, 8.116, 12.87], [9.862, 10.343, 11.059], [9.693, 5.641, 11.674], [8.206, 5.237, 11.217], [0.831, 7.611, 12.25], [2.022, 5.938, 6.1], [6.277, 7.185, 8.118], [7.63, 8.972, 11.151], [3.202, 4.806, 6.133], [3.911, 0.792, 6.803], [8.727, 9.536, 7.314], [6.46, 2.737, 9.609], [3.847, 7.892, 7.869], [8.555, 9.72, 15.319], [3.892, 2.138, 5.845], [4.679, 3.568, 7.857], [0.535, 7.675, 8.203], [0.061, 2.708, 6.394], [7.728, 3.752, 11.758], [7.195, 4.681, 5.895], [7.486, 8.92, 6.483], [1.434, 8.998, 8.447], [0.747, 5.16, 5.383], [1.01, 11.095, 16.923], [3.81, 9.864, 6.022], [0.03, 7.166, 9.664], [7.732, 1.088, 11.12], [5.675, 8.116, 12.89], [3.066, 1.69, 12.259], [7.202, 4.192, 7.433], [10.064, 4.243, 6.045], [7.108, 6.392, 11.535], [3.323, 5.638, 10.974], [5.148, 2.332, 8.786], [7.341, 6.294, 5.834], [0.371, 0.977, 8.65], [4.086, 2.544, 11.312], [2.14, 0.138, 10.389], [2.702, 7.331, 5.51], [9.688, 4.899, 7.496], [8.979, 2.593, 8.47], [5.714, 4.137, 5.417], [1.731, 5.575, 10.772], [3.738, 4.117, 11.585], [8.247, 5.025, 9.633], [9.943, 1.676, 7.518], [3.727, 6.739, 12.044], [5.21, 1.019, 7.799], [3.708, 9.522, 12.089], [9.935, 2.098, 22.489], [9.95, 5.738, 18.74], [6.47, 5.331, 18.676], [1.186, 4.491, 20.473], [2.938, 5.908, 20.954], [1.185, 3.246, 22.06], [8.191, 8.49, 22.064], [1.023, 8.192, 14.184], [6.437, 5.909, 20.953], [8.331, 4.409, 18.334], [8.117, 2.824, 17.117], [8.092, 9.524, 18.46], [1.324, 8.24, 16.378], [1.124, 4.358, 18.381], [4.56, 8.113, 16.777], [8.197, 9.74, 20.481], [-0.019, 6.53, 14.766], [1.187, 7.019, 20.673], [9.938, 11.154, 20.967], [1.189, 9.74, 20.48], [2.938, 6.992, 17.123], [5.266, 2.75, 17.656], [9.941, 9.787, 22.443], [2.937, 9.789, 22.437], [8.187, 3.243, 22.059], [2.935, 4.541, 22.429], [8.535, 10.671, 16.704], [10.027, 6.894, 16.821], [9.936, 4.539, 22.434], [4.686, 1.77, 20.67], [9.89, 10.876, 18.91], [1.235, 5.695, 16.809], [6.525, 10.821, 18.78], [3.083, 8.06, 14.17], [4.711, 9.528, 18.28], [9.87, 1.774, 17.419], [4.688, 7.023, 20.666], [9.89, 8.428, 18.153], [6.434, 4.54, 22.424], [2.815, 8.38, 18.558], [2.935, 11.157, 20.963], [0.62, 4.292, 14.832], [2.942, 7.346, 22.482], [4.765, 2.686, 15.019], [8.189, 1.767, 20.674], [9.979, 3.128, 18.905], [2.755, 3.256, 18.281], [2.857, 5.746, 18.834], [2.936, 2.1, 22.485], [6.566, 8.267, 18.41], [1.184, 1.768, 20.676], [4.684, 4.496, 20.47], [6.436, 11.158, 20.962], [4.784, 10.672, 16.667], [6.438, 7.346, 22.481], [2.975, 10.846, 18.769], [8.192, 4.491, 20.472], [8.189, 7.02, 20.67], [4.54, 4.347, 18.358], [3.378, 3.308, 13.888], [4.685, 3.246, 22.054], [4.69, 8.493, 22.06], [9.937, 7.344, 22.486], [9.938, 5.906, 20.958], [2.341, 4.95, 14.061], [1.188, 8.491, 22.065], [7.822, 10.749, 14.307], [6.439, 9.788, 22.434], [0.382, 3.369, 16.625], [4.688, 9.745, 20.478], [6.434, 2.1, 22.483], [1.194, 9.62, 18.279], [3.108, 1.657, 16.79], [10.013, 9.543, 14.612], [6.426, 1.592, 16.18], [8.112, 8.29, 15.942], [10.096, 3.083, 13.717], [8.429, 5.645, 16.711], [6.369, 6.804, 16.737], [2.002, 2.505, 14.862], [9.81, 0.898, 13.087], [4.411, 5.516, 16.722]]}, "notes_on_the_results": {"known_limit": "Where our DFT code holds a lanthanide's 4f shell in the core, it uses pslibrary's PAW files with an added f projector. That projector was set by agreement with VASP, so a repeat in VASP isn't wholly independent. "}, "run_times": ["melt and quench of 2 cells with the learned potential PET-MAD, 64 runs (154 atoms): 2,962 to 6,970 s each on 4 vCPUs (AMD EPYC).", "r²SCAN relaxation in our DFT code, 128 runs (154 atoms): 125 to 928 s each on 16 vCPUs (AMD EPYC, Intel Xeon).", "HSE06 single point in our DFT code, 4 runs (154 atoms): 391 to 704 s each on 16 vCPUs (AMD EPYC, Intel Xeon)."]}